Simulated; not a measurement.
{"formula": "Sc3CSe2", "space_group": "Immm", "property": "plasma frequency and Fermi velocity", "method": {"name": "r²SCAN", "program": "The DFT code and BoltzTraP2 26.3.1", "known_error": "In our tests on 28 metals, its plasma frequencies missed the measured ones by 13% in the median and were mostly too high, most of all in the magnets Fe and FeSn, at 1.7 and 2.6 times the measured."}, "notes": ["BoltzTraP2 interpolated the bands from 408 irreducible k-points. The sums over the Fermi surface are at 300 K, without spin–orbit coupling. The plasma frequency is Drude's, unscreened. All electrons are taken to have one mean free path λ, which isn't calculated. Correlations that make electrons heavier are left out."], "caution": "The crystal's structure or ground state is in some doubt; see the notes after the results.", "structure": {"cell": {"a": 3.554, "b": 5.204, "c": 11.532}, "sites": [["Sc", "2a", 0, 0, 0], ["Sc", "4i", 0, 0, 0.3709], ["C", "2d", 0.5, 0, 0.5], ["Se", "4j", 0.5, 0, 0.1749]], "relaxed_in": "r²SCAN", "starting_structure": "a calculated one from the Alexandria database"}, "values": {"plasma_frequency_eV": 3.5, "rms_fermi_velocity_1e5_m_per_s": 4.97, "resistivity_times_mean_free_path_1e-16_ohm_m2": 20.7, "lowest_plasma_frequency_eV": 2.52, "highest_plasma_frequency_eV": 4.2, "resistivity_times_mean_free_path_along_best_axis_1e-16_ohm_m2": 15.6, "resistivity_times_mean_free_path_along_worst_axis_1e-16_ohm_m2": 35.0}, "ground_state": {"method": "r²SCAN", "program": "dft", "energy_above_hull_meV_per_atom": 46, "magnetic_order": "none"}, "notes_on_the_results": {"notes": ["The plasma frequency is 4.20 eV along b, 3.58 along a and 2.52 along c, with a root mean square of 3.50. On their own k-mesh, these sums have 0.34 states per eV and atom at the Fermi level.", "The resistivity times λ is 15.6 × 10⁻¹⁶ Ω m² along b, 19.1 along a and 35.0 along c, with a harmonic mean of 20.7.", "The remaining notes are on the crystal's structure and ground state.", "Another structure of this formula, one built by analogy with a form of Sc₃PSe₂, in space group C2/m, lies 46 meV per atom below the crystal."]}, "run_times": {"this_property": ["r²SCAN single point with band energies (6 atoms, 480 k-points, bands at 149 k-points): 19 s on 4 vCPUs (Intel Xeon).", "r²SCAN single point with band energies, 2 runs (6 atoms, 480 k-points): 5 s (bands at 408 k-points) and 12 s (bands at 320 k-points) on 16 vCPUs (Intel Xeon).", "BoltzTraP2, band interpolation and Boltzmann transport, 2 runs (6 atoms, 3 bands): 4 s (149 irreducible k-points) and 4 s (408 irreducible k-points) on 4 vCPUs (AMD EPYC).", "Together these used 6.3 vCPU-minutes."]}}